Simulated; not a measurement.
{"formula": "MgScGaS4", "space_group": "Imma", "property": "electric field gradients and quadrupole couplings", "method": {"name": "r²SCAN", "program": "dft", "known_error": "In our tests on 74 crystals, 83 quadrupole couplings of various elements lay typically 10% from the measured ones, and within 25% four times in five, though small ones can be far off."}, "notes": ["The gradients are for atoms at rest. Vzz is the tensor's principal value of largest size. A coupling is the size of eQVzz/h, for the isotope's tabulated quadrupole moment Q (Stone, IAEA, INDC(NDS)-0833, 2021). A site's number counts its element's sites in the structure's order."], "caution": "Some of these results are doubtful; see the notes after them.", "structure": {"cell": {"a": 7.339, "b": 7.366, "c": 10.43}, "sites": [["Mg", "4c", 0.25, 0.25, 0.25], ["Sc", "4a", 0, 0, 0], ["Ga", "4e", 0, 0.25, 0.6327], ["S", "8h", 0, 0.008, 0.2456], ["S", "8i", 0.2459, 0.25, 0.0011]], "relaxed_in": "r²SCAN", "starting_structure": "a calculated one from the Alexandria database"}, "values": {"sites": {"Mg": {"Vzz_1e21_V_per_m2": 0.52, "asymmetry": 0.38, "isotope": "25Mg", "quadrupole_coupling_size_MHz": 2.52, "highest_NQR_line_MHz": 0.736}, "Sc": {"Vzz_1e21_V_per_m2": 1.39, "asymmetry": 0.5, "isotope": "45Sc", "quadrupole_coupling_size_MHz": 7.42, "highest_NQR_line_MHz": 1.55}, "Ga": {"Vzz_1e21_V_per_m2": -2.18, "asymmetry": 0.86, "Vzz_axis": "along b", "isotope": "69Ga", "quadrupole_coupling_size_MHz": 9.03, "highest_NQR_line_MHz": 5.04}, "S1": {"Vzz_1e21_V_per_m2": 11.6, "asymmetry": 0.02, "isotope": "33S", "quadrupole_coupling_size_MHz": 19.4, "highest_NQR_line_MHz": 9.71}, "S2": {"Vzz_1e21_V_per_m2": 10.3, "asymmetry": 0.06, "isotope": "33S", "quadrupole_coupling_size_MHz": 17.3, "highest_NQR_line_MHz": 8.67}}}, "ground_state": {"method": "r²SCAN", "program": "dft", "energy_above_hull_meV_per_atom": 37, "magnetic_order": "none"}, "notes_on_the_results": {"notes": ["By Löwdin's projections, Ga's p orbital along the axis of Vzz holds 0.55 electrons, and the two across it 0.53 each on average. These counts move charge from anions to cations, so they compare only between sites with like neighbours, and to about 0.03 electron. In our tests an imbalance of under 0.2 electron followed the gradient poorly.", "Where the asymmetry is near 1, Vzz's sign and axis say little.", "The remaining notes are on the crystal's structure and ground state.", "The crystal lies 37 meV per atom above another structure of this formula, one from OQMD in space group Pnma.", "At its size, the gap in r²SCAN is typically 20 to 40% too narrow, by our tests, and can be under half the real one."]}, "run_times": {"this_property": ["r²SCAN single point with electric field gradients (14 atoms, 5×5×5 k-mesh): 13 s on 4 vCPUs (AMD EPYC).", "r²SCAN single point (14 atoms, 5×5×5 k-mesh): 16 s on 4 vCPUs (AMD EPYC).", "Together these used 1.9 vCPU-minutes."]}}